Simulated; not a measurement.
{"formula": "SrFe12O19", "space_group": "P6_3/mmc", "property": "the optical frequencies, with the atoms that move in each", "method": {"name": "lattice dynamics at Γ, starting from the crystal as relaxed in PBE", "program": "our DFT code", "in_general": "The harmonic frequencies at the zone centre of the primitive cell are calculated in the ground state's own method and magnetic order, for a metal or an insulator. They leave out the longitudinal shift, anharmonicity and the rest of the zone, so they can't show that a crystal is stable. Against 15 or more crystals' measurements, r²SCAN's and HSE06's highest frequency was typically 2 or 3% off, more if soft. Our DFT code gives the force constants, or VASP the forces on displaced atoms, from which our own scripts take them. The scripts impose the crystal's symmetry and the acoustic sum rule, and find the modes.", "caveats": ["The ground state's runs didn't search the filling of the open d or f shell, so a state of lower energy, perhaps with a gap, may have been missed."]}, "values": {"lowest_optical_vibration_at_Γ_in_cm⁻¹": null, "highest_vibration_at_Γ_without_the_longitudinal_shift_in_cm⁻¹": null}, "structure": {"cell": {"a": 5.781, "c": 22.83}, "sites": [["Sr", "2c", "1/3", "2/3", 0.25], ["Fe", "2a", 0, 0, 0], ["Fe", "2b", 0, 0, 0.25], ["Fe", "4f", "1/3", "2/3", 0.5247], ["Fe", "4f", "1/3", "2/3", 0.6899], ["Fe", "12k", 0.1668, 0.3336, 0.1072], ["O", "4e", 0, 0, 0.1521], ["O", "4f", "1/3", "2/3", 0.0574], ["O", "6h", 0.818, 0.636, 0.25], ["O", "12k", 0.1518, 0.3036, 0.5523], ["O", "12k", 0.4947, 0.9894, 0.1502]], "relaxed_in": "PBE", "starting_structure": "a measured one from the Crystallography Open Database"}, "notes_on_the_results": {"notes": ["Optical vibrations: no result. This cell's response would need more memory than we allow."]}, "run_times": {"this_calculation": ["Our DFT code, PBE DFPT Γ-point phonons with their ground state, out of memory (64 atoms, 243 k-points, spin-polarised): 50 min on 32 vCPUs (AMD EPYC)."]}}